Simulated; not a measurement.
{"formula": "Ti2Mn4Al3C3", "space_group": "C2/c", "property": "plasma frequency and Fermi velocity", "method": {"name": "r²SCAN", "program": "The DFT code and BoltzTraP2 26.3.1", "known_error": "In our tests on 28 metals, its plasma frequencies missed the measured ones by 13% in the median and were mostly too high, most of all in the magnets Fe and FeSn, at 1.7 and 2.6 times the measured."}, "notes": ["BoltzTraP2 interpolated the bands from 2944 irreducible k-points. The sums over the Fermi surface are at 300 K, without spin–orbit coupling. The plasma frequency is Drude's, unscreened. All electrons are taken to have one mean free path λ, which isn't calculated. Correlations that make electrons heavier are left out.", "These are the figures of the magnetic order that is given, and can change much with that order.", "The remaining notes are on the crystal's structure and ground state.", "r²SCAN can give a metal moments that are too large, or that the real one lacks, and can choose the wrong order."], "values": {"plasma_frequency_eV": 1.88, "rms_fermi_velocity_1e5_m_per_s": 2.04, "resistivity_times_mean_free_path_1e-16_ohm_m2": 31.6, "lowest_plasma_frequency_eV": 1.13, "highest_plasma_frequency_eV": 2.19, "resistivity_times_mean_free_path_along_best_axis_1e-16_ohm_m2": 24.9, "resistivity_times_mean_free_path_along_worst_axis_1e-16_ohm_m2": 64.2}, "structure": {"cell": {"a": 8.817, "b": 5.07, "c": 13.126, "beta": 102.96}, "sites": [["Ti", "8f", 0.0492, 0.0822, 0.9008], ["Mn", "8f", 0.1112, 0.4133, 0.0814], ["Mn", "8f", 0.2241, 0.4188, 0.4184], ["Al", "4e", 0, 0.5033, 0.25], ["Al", "8f", 0.2064, 0.122, 0.2505], ["C", "4c", 0.25, 0.25, 0], ["C", "8f", 0.0839, 0.2518, 0.5001]], "relaxed_in": "r²SCAN", "starting_structure": "a calculated one from the Open Quantum Materials Database"}, "ground_state": {"method": "r²SCAN", "program": "dft", "energy_above_hull_meV_per_atom": 120, "magnetic_order": "antiferromagnetic"}, "notes_on_the_results": {"notes": ["The plasma frequency is 2.19 eV at 2° from a, 2.13 along b and 1.13 at 2° from the normal to the ab plane, with a root mean square of 1.88. On their own k-mesh, these sums have 0.39 states per eV and atom at the Fermi level.", "The resistivity times λ is 24.9 × 10⁻¹⁶ Ω m² at 2° from a, 25.4 along b and 64.2 at 2° from the normal to the ab plane, with a harmonic mean of 31.6."]}, "run_times": {"this_property": ["r²SCAN single point with band energies, 15 runs (24 atoms, 300 k-points, spin-polarised): from 50 s (bands at 146 k-points) to 4.5 min (bands at 420 k-points) on 16 vCPUs, summing to 37 min.", "BoltzTraP2, band interpolation and Boltzmann transport, 4 runs (24 atoms): from 4 s (16 bands, 146 irreducible k-points) to 48 s (18 bands, 2,944 irreducible k-points) on 4 vCPUs (AMD EPYC), summing to 65 s.", "Together these used 10 vCPU-hours."]}}